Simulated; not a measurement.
{"material": "amorphous Y₂O₃ on GaAs", "family": "amorphous insulators on silicon, germanium and other cubic channels", "design": {"channel": "GaAs", "host": "Y", "guest": null, "share": 0.2, "nitrogen": 0}, "what": "one periodic stack of amorphous Y₂O₃ and GaAs(001), with two interfaces", "formula": "Ga48Y50As40O87", "method": "A stack is periodic, with two abrupt interfaces on GaAs(001), and has no native oxide, interlayer, hydrogen or fixed charge. Both of the channel's faces end in Ga. The insulator has just enough extra anions to take the electrons of the faces' cut bonds. The insulator was melted and quenched between the faces by the learned potential PET-MAD, with every mass set to 25 u, under restraints that keep the channel whole, its back bonds free of anions, the anions apart and the film unpolarised. Then r²SCAN relaxed it for up to about eight steps at one k-point, with the channel's inner planes held, and lined up the two sides by the potentials at their atoms. The insulator's edges are medians over 6 cells of the glass alone, which PET-MAD quenched and r²SCAN relaxed. They are from PBE0 with 1/ε∞ of exact exchange, in one snapshot of PET-MAD's zero-point and 300 K vibrations. The channel's edges are HSE06's at r²SCAN's lattice, with the valence edge raised as spin–orbit coupling raises r²SCAN's. The code is our DFT code, but for the channel's lattice and spin–orbit shift and the glass's ε∞, which are VASP's.", "check_against_measurements": {"summary": "This method failed its check, against internal photoemission from one group on 12 channels and photoemission from seven groups on silicon. Between channels, a change in the insulator's conduction edge over the channel's valence edge was 0.68 eV off (root mean square), where 0.5 was allowed and predicting no change gives 0.70. A change of insulator was 0.69 eV off for electrons, against 0.64, and 0.87 for holes, against 0.92. Without silica, both were about twice as far off as predicting no change. Against internal photoemission, the conduction edges of insulators other than silica lay 0.5 eV too low on silicon, on average, and 0.5 eV too high on germanium. Barriers for holes were 0.7 eV too high on average, and Al₂O₃'s and HfO₂'s on silicon 0.9 to 2.3 eV too high. Nine of the alloy channels weren't compared, SiGe among them. The channel's gap, which the barrier for electrons subtracts, is unchecked, as are the density, the permittivity and the bonds.", "properties": {}}, "caveats": ["The potential feels no long-range field, and it sets where the ions near the interface end up, and so the interface's dipole. Melting eight pairs again in r²SCAN moved their mean barriers by up to 0.7 eV, and the standard errors leave that out.", "A stack has a gap if r²SCAN gives it over 0.3 eV at its one k-point. The others are averaged in, and the mean is unsound if they are the majority.", "By our own rule, a cell is partly crystallised if its cations' strongest Bragg peak is over half a perfect crystal's. Glassy ones have 0.15 to 0.4 of it, and some lie between.", "The hybrid's gaps of these glasses can miss those of real films by about 2 eV either way. Silica's is 9.9 eV against a measured 8.9 (Afanas'ev and Stesmans, 2000)."], "this_stack": {"electron_barrier_ev": 1.682, "hole_barrier_ev": 2.549, "r2scan_gap_at_one_k_point_ev": 1.775}, "mean_of_all_stacks": {"electron_barrier_ev": 1.771, "hole_barrier_ev": 2.461, "percent_with_a_gap": 100.0}, "partly_crystallised": false, "strongest_bragg_peak_of_the_cations": 0.431, "mean_atom_of_the_channel_faces": {"bonds_to_insulator_anions": 1.938, "bonds_to_insulator_cations": 0.062, "bonds_along_the_face": 0.0, "share_with_under_four_bonds": 0.062}, "largest_force_left_ev_angstrom": 0.052, "quench_ps": 13.8, "structure_from_learned_potential": {"lattice_angstrom": [[11.336, 0.0, 0.0], [0.0, 11.336, 0.0], [0.0, 0.0, 32.829]], "sites_fractional": [["Ga", 0.0481, 0.0448, 0.431], ["Ga", 0.2398, 0.253, 0.42], ["Ga", 0.9971, 0.4853, 0.4332], ["Ga", 0.2736, 0.7837, 0.4359], ["Ga", 0.4684, 0.0018, 0.4326], ["Ga", 0.779, 0.2854, 0.4351], ["Ga", 0.565, 0.5328, 0.4402], ["Ga", 0.7347, 0.7652, 0.4381], ["As", 0.1182, 0.3844, 0.3823], ["As", 0.3787, 0.1333, 0.3837], ["As", 0.1323, 0.8821, 0.3887], ["As", 0.389, 0.6305, 0.395], ["As", 0.6362, 0.386, 0.3906], ["As", 0.8798, 0.1317, 0.3933], ["As", 0.6165, 0.8851, 0.3918], ["As", 0.8803, 0.64, 0.3954], ["Ga", 0.997, 0.2487, 0.3441], ["Ga", 0.2529, 0.0007, 0.3437], ["Ga", 0.0026, 0.7539, 0.3474], ["Ga", 0.2564, 0.5081, 0.3456], ["Ga", 0.5079, 0.2589, 0.3446], ["Ga", 0.7525, 0.0035, 0.3481], ["Ga", 0.5037, 0.7546, 0.3463], ["Ga", 0.7611, 0.5131, 0.3472], ["As", 0.125, 0.125, 0.3022], ["As", 0.375, 0.375, 0.3022], ["As", 0.125, 0.625, 0.3022], ["As", 0.375, 0.875, 0.3022], ["As", 0.625, 0.125, 0.3022], ["As", 0.875, 0.375, 0.3022], ["As", 0.625, 0.625, 0.3022], ["As", 0.875, 0.875, 0.3022], ["Ga", 0.0, 0.0, 0.259], ["Ga", 0.25, 0.25, 0.259], ["Ga", 0.0, 0.5, 0.259], ["Ga", 0.25, 0.75, 0.259], ["Ga", 0.5, 0.0, 0.259], ["Ga", 0.75, 0.25, 0.259], ["Ga", 0.5, 0.5, 0.259], ["Ga", 0.75, 0.75, 0.259], ["As", 0.125, 0.375, 0.2158], ["As", 0.375, 0.125, 0.2158], ["As", 0.125, 0.875, 0.2158], ["As", 0.375, 0.625, 0.2158], ["As", 0.625, 0.375, 0.2158], ["As", 0.875, 0.125, 0.2158], ["As", 0.625, 0.875, 0.2158], ["As", 0.875, 0.625, 0.2158], ["Ga", 0.0, 0.25, 0.1727], ["Ga", 0.25, 0.0, 0.1727], ["Ga", 0.0, 0.75, 0.1727], ["Ga", 0.25, 0.5, 0.1727], ["Ga", 0.5, 0.25, 0.1727], ["Ga", 0.75, 0.0, 0.1727], ["Ga", 0.5, 0.75, 0.1727], ["Ga", 0.75, 0.5, 0.1727], ["As", 0.125, 0.125, 0.1295], ["As", 0.375, 0.375, 0.1295], ["As", 0.125, 0.625, 0.1295], ["As", 0.375, 0.875, 0.1295], ["As", 0.625, 0.125, 0.1295], ["As", 0.875, 0.375, 0.1295], ["As", 0.625, 0.625, 0.1295], ["As", 0.875, 0.875, 0.1295], ["Ga", 0.991, 0.0061, 0.0848], ["Ga", 0.2435, 0.2559, 0.0877], ["Ga", 0.0044, 0.4982, 0.083], ["Ga", 0.247, 0.747, 0.0845], ["Ga", 0.4979, 0.0022, 0.0896], ["Ga", 0.7584, 0.2513, 0.0839], ["Ga", 0.4964, 0.5099, 0.0851], ["Ga", 0.7516, 0.7492, 0.0845], ["As", 0.1284, 0.3647, 0.0369], ["As", 0.3749, 0.131, 0.0502], ["As", 0.1096, 0.8728, 0.0441], ["As", 0.3779, 0.6357, 0.0374], ["As", 0.6365, 0.3918, 0.0447], ["As", 0.8805, 0.1318, 0.034], ["As", 0.6233, 0.8916, 0.0437], ["As", 0.8837, 0.6332, 0.0375], ["Ga", 0.0409, 0.216, 0.9847], ["Ga", 0.2447, 0.0034, 0.0122], ["Ga", 0.0004, 0.7613, 0.9895], ["Ga", 0.2908, 0.4575, 0.9987], ["Ga", 0.503, 0.2606, 0.0114], ["Ga", 0.7067, 0.0447, 0.9989], ["Ga", 0.4833, 0.8277, 0.994], ["Ga", 0.7511, 0.5155, 0.9963], ["Y", 0.0688, 0.7626, 0.8967], ["Y", 0.5817, 0.9445, 0.5284], ["O", 0.9347, 0.0673, 0.9081], ["O", 0.9335, 0.7174, 0.5325], ["O", 0.6746, 0.9779, 0.6522], ["Y", 0.9254, 0.4692, 0.7977], ["Y", 0.1025, 0.7129, 0.7529], ["Y", 0.3425, 0.9507, 0.6765], ["O", 0.2079, 0.0603, 0.813], ["Y", 0.5993, 0.9704, 0.8292], ["Y", 0.1041, 0.401, 0.8976], ["O", 0.7276, 0.4708, 0.8119], ["Y", 0.9013, 0.9295, 0.5216], ["Y", 0.2101, 0.9406, 0.5116], ["O", 0.25, 0.7639, 0.7939], ["O", 0.3172, 0.6495, 0.7082], ["O", 0.9428, 0.1545, 0.8191], ["O", 0.144, 0.1637, 0.4542], ["O", 0.8, 0.8295, 0.7143], ["Y", 0.8555, 0.2208, 0.8848], ["O", 0.0373, 0.3702, 0.5376], ["O", 0.7052, 0.2612, 0.4847], ["Y", 0.6499, 0.8093, 0.6207], ["Y", 0.0718, 0.5602, 0.5366], ["Y", 0.3806, 0.1135, 0.5802], ["O", 0.3771, 0.2781, 0.6233], ["O", 0.907, 0.6538, 0.771], ["O", 0.1914, 0.9265, 0.8899], ["Y", 0.3206, 0.9052, 0.837], ["O", 0.7485, 0.9127, 0.5672], ["Y", 0.7248, 0.474, 0.8821], ["Y", 0.4256, 0.4069, 0.9116], ["O", 0.5607, 0.4386, 0.6271], ["Y", 0.5076, 0.2709, 0.4863], ["Y", 0.0676, 0.0803, 0.5974], ["O", 0.2532, 0.729, 0.4901], ["O", 0.419, 0.3164, 0.7893], ["O", 0.4729, 0.9088, 0.7281], ["O", 0.5785, 0.0904, 0.5725], ["Y", 0.309, 0.6925, 0.9463], ["O", 0.9255, 0.3973, 0.8626], ["Y", 0.1864, 0.5985, 0.6574], ["O", 0.1703, 0.9922, 0.7058], ["O", 0.8536, 0.4901, 0.6745], ["O", 0.4453, 0.8319, 0.633], ["O", 0.3184, 0.3334, 0.4609], ["Y", 0.4304, 0.733, 0.7603], ["Y", 0.8586, 0.8334, 0.7976], ["O", 0.3256, 0.7175, 0.8811], ["O", 0.3407, 0.9228, 0.4541], ["Y", 0.385, 0.7545, 0.5792], ["O", 0.4566, 0.9746, 0.8878], ["Y", 0.4389, 0.1596, 0.7516], ["O", 0.2033, 0.1168, 0.5445], ["Y", 0.2906, 0.0628, 0.9234], ["O", 0.7145, 0.0776, 0.8678], ["Y", 0.7541, 0.083, 0.6042], ["O", 0.797, 0.6862, 0.6], ["O", 0.9449, 0.9562, 0.6304], ["Y", 0.9729, 0.9206, 0.6954], ["O", 0.2623, 0.4838, 0.5379], ["O", 0.7341, 0.9792, 0.7808], ["O", 0.2686, 0.4991, 0.943], ["O", 0.3966, 0.5542, 0.7872], ["O", 0.8942, 0.1284, 0.5553], ["Y", 0.7764, 0.6397, 0.714], ["O", 0.3823, 0.9288, 0.5476], ["O", 0.0697, 0.9071, 0.5594], ["O", 0.9239, 0.1087, 0.7221], ["O", 0.2844, 0.4085, 0.8632], ["Y", 0.8118, 0.1696, 0.7711], ["O", 0.3466, 0.9155, 0.9764], ["O", 0.0499, 0.2224, 0.6456], ["O", 0.4999, 0.7411, 0.948], ["Y", 0.5861, 0.1237, 0.9146], ["O", 0.3575, 0.5889, 0.6194], ["Y", 0.8574, 0.3154, 0.5262], ["O", 0.0938, 0.5877, 0.8714], ["Y", 0.306, 0.5353, 0.477], ["O", 0.9243, 0.8017, 0.9423], ["Y", 0.2805, 0.4291, 0.7454], ["O", 0.6779, 0.3005, 0.8998], ["Y", 0.2581, 0.5881, 0.834], ["Y", 0.2338, 0.228, 0.6687], ["Y", 0.4834, 0.5698, 0.6752], ["Y", 0.6545, 0.9676, 0.7169], ["O", 0.7031, 0.8161, 0.8585], ["Y", 0.1966, 0.2841, 0.5138], ["Y", 0.5334, 0.7348, 0.8816], ["O", 0.7476, 0.8495, 0.4866], ["O", 0.5657, 0.748, 0.5586], ["Y", 0.3219, 0.2204, 0.8394], ["O", 0.0152, 0.8906, 0.7641], ["O", 0.2493, 0.0563, 0.6262], ["O", 0.134, 0.5241, 0.7788], ["O", 0.2074, 0.4243, 0.6826], ["O", 0.6688, 0.6348, 0.464], ["O", 0.4158, 0.2152, 0.9], ["O", 0.7473, 0.2575, 0.6436], ["Y", 0.4058, 0.4245, 0.5842], ["O", 0.1062, 0.6408, 0.5972], ["O", 0.2359, 0.231, 0.7393], ["Y", 0.7445, 0.5034, 0.6209], ["O", 0.1753, 0.1917, 0.8852], ["O", 0.4856, 0.8094, 0.8194], ["O", 0.4942, 0.474, 0.4863], ["O", 0.5245, 0.0732, 0.4785], ["O", 0.6302, 0.1682, 0.732], ["O", 0.5938, 0.1591, 0.9819], ["Y", 0.7471, 0.6665, 0.5326], ["Y", 0.0596, 0.0468, 0.8591], ["O", 0.1313, 0.7166, 0.9601], ["O", 0.781, 0.4758, 0.5531], ["Y", 0.9054, 0.2979, 0.683], ["O", 0.3974, 0.2725, 0.539], ["O", 0.6924, 0.9809, 0.9485], ["O", 0.9591, 0.8654, 0.8538], ["O", 0.0604, 0.7354, 0.6859], ["O", 0.4827, 0.3993, 0.7116], ["O", 0.4421, 0.0711, 0.8099], ["O", 0.5394, 0.5395, 0.8806], ["O", 0.0359, 0.9594, 0.4773], ["O", 0.651, 0.6489, 0.6597], ["O", 0.414, 0.3598, 0.9793], ["Y", 0.8154, 0.9176, 0.904], ["Y", 0.1063, 0.0879, 0.7578], ["O", 0.7474, 0.5348, 0.944], ["Y", 0.9717, 0.7754, 0.5996], ["O", 0.1681, 0.1083, 0.9756], ["Y", 0.5534, 0.2697, 0.6665], ["O", 0.9934, 0.3003, 0.9408], ["O", 0.8841, 0.3423, 0.7504], ["O", 0.5924, 0.6206, 0.7394], ["Y", 0.5585, 0.458, 0.7778], ["O", 0.8966, 0.3789, 0.4592], ["O", 0.1106, 0.5246, 0.4702], ["O", 0.4173, 0.1283, 0.6849]]}, "structure_after_r2scan": {"lattice_angstrom": [[11.336, 0.0, 0.0], [0.0, 11.336, 0.0], [0.0, 0.0, 32.829]], "sites_fractional": [["Ga", 0.0423, 0.0288, 0.4314], ["Ga", 0.2328, 0.24, 0.4198], ["Ga", 0.9905, 0.4706, 0.4342], ["Ga", 0.2746, 0.7673, 0.4347], ["Ga", 0.4658, 0.9879, 0.4339], ["Ga", 0.7719, 0.2752, 0.434], ["Ga", 0.5547, 0.5174, 0.44], ["Ga", 0.7276, 0.7476, 0.438], ["As", 0.1155, 0.3773, 0.3826], ["As", 0.3787, 0.1253, 0.385], ["As", 0.1321, 0.873, 0.3887], ["As", 0.3882, 0.6202, 0.3944], ["As", 0.6335, 0.379, 0.3895], ["As", 0.8773, 0.1232, 0.3931], ["As", 0.6149, 0.8765, 0.3922], ["As", 0.8789, 0.6316, 0.396], ["Ga", 0.9929, 0.2438, 0.3442], ["Ga", 0.2503, 0.9967, 0.3442], ["Ga", 0.9997, 0.7499, 0.3474], ["Ga", 0.2536, 0.5038, 0.3461], ["Ga", 0.5045, 0.2545, 0.345], ["Ga", 0.7491, 0.999, 0.3481], ["Ga", 0.5008, 0.7505, 0.3463], ["Ga", 0.7586, 0.5096, 0.3473], ["As", 0.125, 0.125, 0.3022], ["As", 0.375, 0.375, 0.3022], ["As", 0.125, 0.625, 0.3022], ["As", 0.375, 0.875, 0.3022], ["As", 0.625, 0.125, 0.3022], ["As", 0.875, 0.375, 0.3022], ["As", 0.625, 0.625, 0.3022], ["As", 0.875, 0.875, 0.3022], ["Ga", 0.0, 0.0, 0.259], ["Ga", 0.25, 0.25, 0.259], ["Ga", 0.0, 0.5, 0.259], ["Ga", 0.25, 0.75, 0.259], ["Ga", 0.5, 0.0, 0.259], ["Ga", 0.75, 0.25, 0.259], ["Ga", 0.5, 0.5, 0.259], ["Ga", 0.75, 0.75, 0.259], ["As", 0.125, 0.375, 0.2158], ["As", 0.375, 0.125, 0.2158], ["As", 0.125, 0.875, 0.2158], ["As", 0.375, 0.625, 0.2158], ["As", 0.625, 0.375, 0.2158], ["As", 0.875, 0.125, 0.2158], ["As", 0.625, 0.875, 0.2158], ["As", 0.875, 0.625, 0.2158], ["Ga", 0.0, 0.25, 0.1727], ["Ga", 0.25, 0.0, 0.1727], ["Ga", 0.0, 0.75, 0.1727], ["Ga", 0.25, 0.5, 0.1727], ["Ga", 0.5, 0.25, 0.1727], ["Ga", 0.75, 0.0, 0.1727], ["Ga", 0.5, 0.75, 0.1727], ["Ga", 0.75, 0.5, 0.1727], ["As", 0.125, 0.125, 0.1295], ["As", 0.375, 0.375, 0.1295], ["As", 0.125, 0.625, 0.1295], ["As", 0.375, 0.875, 0.1295], ["As", 0.625, 0.125, 0.1295], ["As", 0.875, 0.375, 0.1295], ["As", 0.625, 0.625, 0.1295], ["As", 0.875, 0.875, 0.1295], ["Ga", 0.9915, 0.0037, 0.0851], ["Ga", 0.2443, 0.2543, 0.087], ["Ga", 0.0053, 0.4939, 0.0829], ["Ga", 0.2473, 0.7453, 0.0849], ["Ga", 0.5008, 0.9981, 0.0891], ["Ga", 0.7584, 0.2497, 0.0841], ["Ga", 0.4983, 0.5076, 0.0851], ["Ga", 0.7503, 0.7482, 0.0848], ["As", 0.1278, 0.3619, 0.0358], ["As", 0.3732, 0.1232, 0.0503], ["As", 0.1054, 0.8642, 0.0452], ["As", 0.3749, 0.6298, 0.0381], ["As", 0.6329, 0.3848, 0.0441], ["As", 0.8766, 0.1249, 0.035], ["As", 0.6196, 0.8802, 0.0428], ["As", 0.8772, 0.6237, 0.0394], ["Ga", 0.0414, 0.2003, 0.987], ["Ga", 0.2447, 0.9905, 0.0139], ["Ga", 0.9937, 0.7458, 0.9922], ["Ga", 0.2885, 0.4599, 0.997], ["Ga", 0.4982, 0.2525, 0.0109], ["Ga", 0.7012, 0.0355, 0.9996], ["Ga", 0.4762, 0.7977, 0.9958], ["Ga", 0.7513, 0.5039, 0.9956], ["Y", 0.0399, 0.7219, 0.9002], ["Y", 0.5722, 0.9129, 0.5289], ["O", 0.9321, 0.0266, 0.9075], ["O", 0.9221, 0.6849, 0.5324], ["O", 0.6688, 0.935, 0.6531], ["Y", 0.9163, 0.4283, 0.7963], ["Y", 0.0916, 0.6737, 0.7535], ["Y", 0.3343, 0.9144, 0.6756], ["O", 0.2019, 0.0132, 0.8133], ["Y", 0.5893, 0.9367, 0.8299], ["Y", 0.0913, 0.3716, 0.8963], ["O", 0.7213, 0.4299, 0.8127], ["Y", 0.892, 0.9022, 0.521], ["Y", 0.2015, 0.9098, 0.511], ["O", 0.242, 0.724, 0.7934], ["O", 0.3084, 0.5971, 0.7102], ["O", 0.9395, 0.1088, 0.8187], ["O", 0.1369, 0.1487, 0.4536], ["O", 0.7918, 0.7902, 0.7167], ["Y", 0.8562, 0.1798, 0.8836], ["O", 0.0289, 0.3319, 0.5382], ["O", 0.6956, 0.2434, 0.4827], ["Y", 0.6359, 0.7713, 0.6204], ["Y", 0.0558, 0.5227, 0.5386], ["Y", 0.3711, 0.08, 0.5795], ["O", 0.3659, 0.2427, 0.6234], ["O", 0.8965, 0.6134, 0.7711], ["O", 0.1846, 0.8711, 0.8945], ["Y", 0.3142, 0.8623, 0.8378], ["O", 0.7411, 0.8741, 0.5679], ["Y", 0.725, 0.4355, 0.8827], ["Y", 0.4084, 0.3877, 0.912], ["O", 0.5524, 0.3997, 0.6272], ["Y", 0.4979, 0.2506, 0.485], ["Y", 0.0598, 0.0457, 0.5968], ["O", 0.2513, 0.7099, 0.4885], ["O", 0.4125, 0.2815, 0.7916], ["O", 0.4645, 0.8601, 0.7251], ["O", 0.5689, 0.0509, 0.5758], ["Y", 0.2942, 0.7058, 0.9403], ["O", 0.9217, 0.3585, 0.8612], ["Y", 0.1773, 0.5605, 0.6577], ["O", 0.162, 0.9533, 0.7058], ["O", 0.8404, 0.4503, 0.6749], ["O", 0.4318, 0.7952, 0.6318], ["O", 0.3101, 0.3152, 0.4621], ["Y", 0.4213, 0.6931, 0.7604], ["Y", 0.8475, 0.7946, 0.7968], ["O", 0.3325, 0.6805, 0.8765], ["O", 0.3385, 0.906, 0.4541], ["Y", 0.3733, 0.7185, 0.5779], ["O", 0.4369, 0.955, 0.8861], ["Y", 0.4338, 0.1321, 0.7507], ["O", 0.1954, 0.0858, 0.5442], ["Y", 0.2805, 0.0333, 0.9238], ["O", 0.7061, 0.0443, 0.8679], ["Y", 0.7481, 0.0424, 0.6053], ["O", 0.7857, 0.6506, 0.6002], ["O", 0.9375, 0.9207, 0.6306], ["Y", 0.9657, 0.8826, 0.6957], ["O", 0.2521, 0.459, 0.5392], ["O", 0.7239, 0.941, 0.7812], ["O", 0.2703, 0.5015, 0.9423], ["O", 0.3882, 0.5162, 0.7889], ["O", 0.8822, 0.0922, 0.5549], ["Y", 0.7659, 0.6006, 0.7141], ["O", 0.3724, 0.895, 0.5479], ["O", 0.061, 0.8744, 0.5585], ["O", 0.9187, 0.0673, 0.7225], ["O", 0.2677, 0.3724, 0.864], ["Y", 0.8052, 0.1265, 0.7709], ["O", 0.3407, 0.8948, 0.9781], ["O", 0.0398, 0.1839, 0.646], ["O", 0.4902, 0.7213, 0.9466], ["Y", 0.5799, 0.1034, 0.9151], ["O", 0.3484, 0.5528, 0.6207], ["Y", 0.8483, 0.2823, 0.5255], ["O", 0.0825, 0.5556, 0.8729], ["Y", 0.2956, 0.5151, 0.4786], ["O", 0.9055, 0.7754, 0.9461], ["Y", 0.2718, 0.3951, 0.7451], ["O", 0.6866, 0.2638, 0.9015], ["Y", 0.2458, 0.5524, 0.8337], ["Y", 0.2241, 0.1908, 0.669], ["Y", 0.475, 0.5272, 0.6761], ["Y", 0.6437, 0.9273, 0.7173], ["O", 0.6928, 0.7828, 0.8599], ["Y", 0.1895, 0.2538, 0.5134], ["Y", 0.5314, 0.6898, 0.8805], ["O", 0.7357, 0.8279, 0.4874], ["O", 0.5547, 0.7124, 0.5583], ["Y", 0.3192, 0.1794, 0.8406], ["O", 0.0066, 0.851, 0.7651], ["O", 0.2396, 0.0221, 0.6259], ["O", 0.1239, 0.4854, 0.7798], ["O", 0.193, 0.3855, 0.6829], ["O", 0.6622, 0.6161, 0.4634], ["O", 0.4076, 0.193, 0.9025], ["O", 0.7388, 0.2148, 0.6441], ["Y", 0.3952, 0.3903, 0.585], ["O", 0.092, 0.6067, 0.5984], ["O", 0.2298, 0.1938, 0.7398], ["Y", 0.7357, 0.4689, 0.6206], ["O", 0.17, 0.1413, 0.8839], ["O", 0.4815, 0.7742, 0.8185], ["O", 0.4862, 0.4549, 0.4858], ["O", 0.5192, 0.0514, 0.4817], ["O", 0.6253, 0.128, 0.7314], ["O", 0.5894, 0.1487, 0.9823], ["Y", 0.7371, 0.6354, 0.5322], ["Y", 0.0538, 0.9958, 0.8584], ["O", 0.1187, 0.6912, 0.9627], ["O", 0.7791, 0.4432, 0.5533], ["Y", 0.8948, 0.2579, 0.683], ["O", 0.391, 0.2429, 0.5389], ["O", 0.6879, 0.9677, 0.9498], ["O", 0.9442, 0.824, 0.8547], ["O", 0.055, 0.6976, 0.6877], ["O", 0.4723, 0.354, 0.7123], ["O", 0.4377, 0.0374, 0.8071], ["O", 0.5404, 0.4978, 0.8805], ["O", 0.027, 0.9419, 0.4774], ["O", 0.6405, 0.6113, 0.66], ["O", 0.4069, 0.3521, 0.9798], ["Y", 0.8006, 0.8876, 0.9053], ["Y", 0.1012, 0.0483, 0.7584], ["O", 0.7542, 0.5133, 0.9428], ["Y", 0.959, 0.7434, 0.598], ["O", 0.1668, 0.0927, 0.9773], ["Y", 0.5455, 0.2287, 0.665], ["O", 0.9914, 0.2707, 0.9407], ["O", 0.8748, 0.2997, 0.7502], ["O", 0.5825, 0.5773, 0.7396], ["Y", 0.5504, 0.4201, 0.7796], ["O", 0.8888, 0.3647, 0.4596], ["O", 0.1004, 0.5047, 0.473], ["O", 0.4098, 0.0901, 0.6846]]}, "definitions": "The barrier for holes is the channel's valence edge less the insulator's, and that for electrons is the insulator's conduction edge less the channel's. By our own rule, the glass's valence edge passes over one filled level for every 20 anions, which in oxides usually puts it 0.2 to 0.7 eV under the highest, and with nitrogen can put it further. Its conduction edge passes over up to as many empty levels that are spread over fewer than ten atoms.", "run_times": ["r²SCAN and HSE06 on the channel's crystal in our DFT code (8 atoms): 46 s on 16 vCPUs (Intel Xeon).", "melt, quench and vibrations of the glass with PET-MAD, 6 runs (100 atoms): 794 to 1,457 s each on 4 vCPUs (AMD EPYC, Intel Xeon).", "r²SCAN relaxation of the glass in our DFT code, 6 runs (100 atoms): 71 to 793 s each on 16 vCPUs (AMD EPYC, Intel Xeon).", "levels of the glass in our DFT code, once with HSE06 and twice with dielectric-dependent PBE0, 6 runs (100 atoms): 268 to 374 s each on 16 vCPUs (AMD EPYC, Intel Xeon).", "melt and quench of the insulator on the channel with PET-MAD, 10 runs (225 atoms): 524 to 1,222 s each on 16 vCPUs (AMD EPYC, Intel Xeon).", "r²SCAN relaxation of the stack in our DFT code, 10 runs (225 atoms): 212 to 757 s each on 16 vCPUs (AMD EPYC, Intel Xeon)."]}